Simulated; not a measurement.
{"material": "amorphous Ti₀.₅Y₀.₅O₁.₀₇N₀.₄₆ on Ge", "family": "amorphous insulators on silicon, germanium and other cubic channels", "design": {"channel": "Ge", "host": "Y", "guest": "Ti", "share": 0.5, "nitrogen": 0.3}, "what": "one periodic stack of amorphous Ti₀.₅Y₀.₅O₁.₀₇N₀.₄₆ and Ge(001), with two interfaces", "formula": "Ti26Y26Ge88N28O65", "method": "A stack is periodic, with two abrupt interfaces on Ge(001), and has no native oxide, interlayer, hydrogen or fixed charge. The insulator has just enough extra anions to take the electrons of the faces' cut bonds. The insulator was melted and quenched between the faces by the learned potential PET-MAD, with every mass set to 25 u, under restraints that keep the channel whole, its back bonds free of anions, the anions apart and the film unpolarised. Then r²SCAN relaxed it for up to about eight steps at one k-point, with the channel's inner planes held, and lined up the two sides by the potentials at their atoms. The insulator's edges are medians over 6 cells of the glass alone, which PET-MAD quenched and r²SCAN relaxed. They are from PBE0 with 1/ε∞ of exact exchange, in one snapshot of PET-MAD's zero-point and 300 K vibrations. The channel's edges are HSE06's at r²SCAN's lattice, with the valence edge raised as spin–orbit coupling raises r²SCAN's. The code is our DFT code, but for the channel's lattice and spin–orbit shift and the glass's ε∞, which are VASP's.", "check_against_measurements": {"summary": "This method failed its check, against internal photoemission from one group on 12 channels and photoemission from seven groups on silicon. Between channels, a change in the insulator's conduction edge over the channel's valence edge was 0.68 eV off (root mean square), where 0.5 was allowed and predicting no change gives 0.70. A change of insulator was 0.69 eV off for electrons, against 0.64, and 0.87 for holes, against 0.92. Without silica, both were about twice as far off as predicting no change. Against internal photoemission, the conduction edges of insulators other than silica lay 0.5 eV too low on silicon, on average, and 0.5 eV too high on germanium. Barriers for holes were 0.7 eV too high on average, and Al₂O₃'s and HfO₂'s on silicon 0.9 to 2.3 eV too high. Nine of the alloy channels weren't compared, SiGe among them. The channel's gap, which the barrier for electrons subtracts, is unchecked, as are the density, the permittivity and the bonds.", "properties": {}}, "caveats": ["The potential feels no long-range field, and it sets where the ions near the interface end up, and so the interface's dipole. Melting eight pairs again in r²SCAN moved their mean barriers by up to 0.7 eV, and the standard errors leave that out.", "A stack has a gap if r²SCAN gives it over 0.3 eV at its one k-point. The others are averaged in, and the mean is unsound if they are the majority.", "By our own rule, a cell is partly crystallised if its cations' strongest Bragg peak is over half a perfect crystal's. Glassy ones have 0.15 to 0.4 of it, and some lie between.", "The hybrid's gaps of these glasses can miss those of real films by about 2 eV either way. Silica's is 9.9 eV against a measured 8.9 (Afanas'ev and Stesmans, 2000)."], "this_stack": {"electron_barrier_ev": 1.06, "hole_barrier_ev": 2.333, "r2scan_gap_at_one_k_point_ev": 0.618}, "mean_of_all_stacks": {"electron_barrier_ev": 1.512, "hole_barrier_ev": 1.881, "percent_with_a_gap": 70.0}, "partly_crystallised": false, "strongest_bragg_peak_of_the_cations": 0.28, "mean_atom_of_the_channel_faces": {"bonds_to_insulator_anions": 2.0, "bonds_to_insulator_cations": 0.0, "bonds_along_the_face": 0.0, "share_with_under_four_bonds": 0.0}, "largest_force_left_ev_angstrom": 0.116, "quench_ps": 13.8, "structure_from_learned_potential": {"lattice_angstrom": [[11.361, 0.0, 0.0], [0.0, 11.361, 0.0], [0.0, 0.0, 31.229]], "sites_fractional": [["Ge", 0.007, 0.0143, 0.4472], ["Ge", 0.2472, 0.2113, 0.4576], ["Ge", 0.9682, 0.4499, 0.4626], ["Ge", 0.256, 0.7827, 0.458], ["Ge", 0.4813, 0.9676, 0.4641], ["Ge", 0.7273, 0.2823, 0.4649], ["Ge", 0.5156, 0.5244, 0.453], ["Ge", 0.7277, 0.7116, 0.4526], ["Ge", 0.1213, 0.3574, 0.4147], ["Ge", 0.3856, 0.1095, 0.411], ["Ge", 0.1234, 0.8741, 0.4051], ["Ge", 0.3643, 0.6315, 0.4128], ["Ge", 0.6145, 0.3793, 0.4073], ["Ge", 0.8511, 0.1364, 0.4149], ["Ge", 0.6181, 0.8667, 0.4129], ["Ge", 0.8818, 0.6096, 0.4119], ["Ge", 0.9928, 0.2448, 0.3659], ["Ge", 0.2525, 0.9999, 0.3631], ["Ge", 0.9965, 0.7431, 0.3646], ["Ge", 0.2438, 0.4954, 0.3681], ["Ge", 0.4965, 0.2449, 0.3645], ["Ge", 0.7437, 0.9967, 0.3673], ["Ge", 0.4949, 0.7472, 0.3648], ["Ge", 0.7515, 0.4972, 0.364], ["Ge", 0.125, 0.125, 0.3183], ["Ge", 0.375, 0.375, 0.3183], ["Ge", 0.125, 0.625, 0.3183], ["Ge", 0.375, 0.875, 0.3183], ["Ge", 0.625, 0.125, 0.3183], ["Ge", 0.875, 0.375, 0.3183], ["Ge", 0.625, 0.625, 0.3183], ["Ge", 0.875, 0.875, 0.3183], ["Ge", 0.0, 0.0, 0.2728], ["Ge", 0.25, 0.25, 0.2728], ["Ge", 0.0, 0.5, 0.2728], ["Ge", 0.25, 0.75, 0.2728], ["Ge", 0.5, 0.0, 0.2728], ["Ge", 0.75, 0.25, 0.2728], ["Ge", 0.5, 0.5, 0.2728], ["Ge", 0.75, 0.75, 0.2728], ["Ge", 0.125, 0.375, 0.2274], ["Ge", 0.375, 0.125, 0.2274], ["Ge", 0.125, 0.875, 0.2274], ["Ge", 0.375, 0.625, 0.2274], ["Ge", 0.625, 0.375, 0.2274], ["Ge", 0.875, 0.125, 0.2274], ["Ge", 0.625, 0.875, 0.2274], ["Ge", 0.875, 0.625, 0.2274], ["Ge", 0.0, 0.25, 0.1819], ["Ge", 0.25, 0.0, 0.1819], ["Ge", 0.0, 0.75, 0.1819], ["Ge", 0.25, 0.5, 0.1819], ["Ge", 0.5, 0.25, 0.1819], ["Ge", 0.75, 0.0, 0.1819], ["Ge", 0.5, 0.75, 0.1819], ["Ge", 0.75, 0.5, 0.1819], ["Ge", 0.125, 0.125, 0.1364], ["Ge", 0.375, 0.375, 0.1364], ["Ge", 0.125, 0.625, 0.1364], ["Ge", 0.375, 0.875, 0.1364], ["Ge", 0.625, 0.125, 0.1364], ["Ge", 0.875, 0.375, 0.1364], ["Ge", 0.625, 0.625, 0.1364], ["Ge", 0.875, 0.875, 0.1364], ["Ge", 0.0046, 0.9969, 0.0902], ["Ge", 0.2533, 0.2539, 0.0919], ["Ge", 0.999, 0.4986, 0.0894], ["Ge", 0.2539, 0.7496, 0.0908], ["Ge", 0.5035, 0.0004, 0.0884], ["Ge", 0.746, 0.2603, 0.0906], ["Ge", 0.4982, 0.5028, 0.091], ["Ge", 0.751, 0.7575, 0.0877], ["Ge", 0.1299, 0.3725, 0.0448], ["Ge", 0.3863, 0.1408, 0.0461], ["Ge", 0.137, 0.8744, 0.044], ["Ge", 0.3873, 0.6353, 0.0447], ["Ge", 0.6206, 0.388, 0.0434], ["Ge", 0.8902, 0.144, 0.05], ["Ge", 0.6335, 0.8898, 0.0373], ["Ge", 0.8781, 0.6291, 0.0435], ["Ge", 0.0423, 0.2164, 0.998], ["Ge", 0.2556, 0.0225, 0.0029], ["Ge", 0.0144, 0.7453, 0.9967], ["Ge", 0.234, 0.5302, 0.0045], ["Ge", 0.5122, 0.2565, 0.9932], ["Ge", 0.7468, 0.0657, 0.0013], ["Ge", 0.5332, 0.7309, 0.9938], ["Ge", 0.7314, 0.5269, 0.9981], ["Y", 0.0683, 0.0349, 0.7379], ["N", 0.4299, 0.084, 0.6693], ["O", 0.8169, 0.4567, 0.9575], ["O", 0.6026, 0.6637, 0.5764], ["Y", 0.1831, 0.5848, 0.5401], ["Y", 0.9463, 0.2875, 0.5485], ["O", 0.4739, 0.8091, 0.852], ["N", 0.1976, 0.8704, 0.9199], ["Ti", 0.1622, 0.7401, 0.6992], ["O", 0.2375, 0.1969, 0.6372], ["Ti", 0.0692, 0.2409, 0.6597], ["O", 0.0471, 0.0621, 0.8932], ["Ti", 0.0639, 0.9371, 0.936], ["O", 0.1256, 0.8346, 0.7487], ["O", 0.8358, 0.4278, 0.5911], ["O", 0.5736, 0.9361, 0.7075], ["O", 0.4696, 0.7787, 0.9439], ["O", 0.6913, 0.945, 0.7851], ["O", 0.0753, 0.1364, 0.5595], ["N", 0.84, 0.3759, 0.4908], ["Ti", 0.0131, 0.7457, 0.6238], ["Y", 0.2157, 0.1533, 0.9125], ["Ti", 0.4031, 0.2338, 0.6472], ["Ti", 0.6448, 0.3923, 0.8467], ["Y", 0.2295, 0.259, 0.5705], ["O", 0.3001, 0.2487, 0.7936], ["O", 0.285, 0.4874, 0.953], ["N", 0.3522, 0.8868, 0.486], ["O", 0.9116, 0.2253, 0.6591], ["O", 0.6228, 0.237, 0.5103], ["O", 0.8838, 0.8495, 0.6449], ["O", 0.5138, 0.3186, 0.7525], ["O", 0.6555, 0.1868, 0.9815], ["N", 0.6734, 0.2342, 0.8726], ["O", 0.3326, 0.8569, 0.6888], ["Y", 0.2467, 0.9886, 0.6443], ["O", 0.3147, 0.4773, 0.7849], ["O", 0.331, 0.3699, 0.6823], ["Ti", 0.4164, 0.361, 0.7981], ["O", 0.8131, 0.7348, 0.5004], ["Y", 0.4359, 0.8548, 0.5543], ["O", 0.4647, 0.3251, 0.8556], ["N", 0.2703, 0.0494, 0.7414], ["N", 0.767, 0.3824, 0.8038], ["N", 0.5597, 0.3182, 0.664], ["O", 0.8826, 0.6058, 0.837], ["Ti", 0.4027, 0.964, 0.7287], ["N", 0.9508, 0.8063, 0.9473], ["N", 0.0702, 0.3469, 0.6026], ["O", 0.0101, 0.4195, 0.7769], ["O", 0.7308, 0.0232, 0.6613], ["Y", 0.6871, 0.5543, 0.7627], ["N", 0.3314, 0.2339, 0.5072], ["O", 0.5256, 0.5651, 0.7239], ["N", 0.563, 0.9854, 0.5143], ["O", 0.0609, 0.5624, 0.9083], ["O", 0.1315, 0.098, 0.472], ["Y", 0.4008, 0.9269, 0.9037], ["O", 0.0667, 0.0555, 0.6637], ["O", 0.4453, 0.4422, 0.4947], ["Y", 0.1469, 0.9679, 0.5318], ["N", 0.17, 0.9982, 0.8174], ["Ti", 0.6739, 0.0621, 0.5474], ["N", 0.2348, 0.6023, 0.706], ["N", 0.437, 0.8008, 0.7605], ["O", 0.5754, 0.0259, 0.9056], ["Y", 0.7165, 0.7869, 0.6151], ["O", 0.0599, 0.4226, 0.677], ["Y", 0.7435, 0.5658, 0.541], ["Ti", 0.5205, 0.1832, 0.8925], ["Ti", 0.0002, 0.024, 0.837], ["O", 0.4275, 0.2581, 0.5882], ["O", 0.3045, 0.4582, 0.575], ["Ti", 0.7265, 0.9962, 0.7242], ["O", 0.9644, 0.9418, 0.496], ["N", 0.3932, 0.5608, 0.882], ["O", 0.345, 0.0442, 0.9562], ["Ti", 0.468, 0.3095, 0.5267], ["Y", 0.4941, 0.7366, 0.6909], ["N", 0.9995, 0.6884, 0.6822], ["Y", 0.2337, 0.5118, 0.6409], ["Y", 0.2215, 0.6676, 0.9089], ["N", 0.0738, 0.5921, 0.602], ["O", 0.8301, 0.0726, 0.9518], ["O", 0.8034, 0.176, 0.5704], ["O", 0.1468, 0.6522, 0.9835], ["Y", 0.8125, 0.7872, 0.8148], ["O", 0.6302, 0.7135, 0.8028], ["N", 0.023, 0.2922, 0.9478], ["O", 0.2215, 0.3403, 0.8884], ["Y", 0.397, 0.6399, 0.8086], ["Ti", 0.3091, 0.0867, 0.7988], ["Ti", 0.5674, 0.0111, 0.6474], ["O", 0.0881, 0.2352, 0.7203], ["O", 0.5792, 0.4339, 0.565], ["Y", 0.7524, 0.1268, 0.8139], ["Ti", 0.4679, 0.5618, 0.5812], ["Ti", 0.9088, 0.4512, 0.8228], ["O", 0.5307, 0.8684, 0.6236], ["N", 0.1196, 0.0818, 0.9779], ["Ti", 0.1484, 0.8356, 0.8076], ["N", 0.7749, 0.9352, 0.5651], ["O", 0.3678, 0.6729, 0.5571], ["Ti", 0.4727, 0.4578, 0.6843], ["Ti", 0.862, 0.7614, 0.7029], ["O", 0.5432, 0.4893, 0.81], ["O", 0.0539, 0.4585, 0.5114], ["N", 0.6327, 0.6039, 0.4791], ["O", 0.8733, 0.9207, 0.7272], ["Y", 0.9028, 0.2882, 0.7398], ["N", 0.6399, 0.6317, 0.9684], ["O", 0.2926, 0.9622, 0.5779], ["O", 0.6882, 0.5021, 0.8848], ["N", 0.4634, 0.2873, 0.9383], ["O", 0.1626, 0.7481, 0.503], ["Ti", 0.9809, 0.4665, 0.6232], ["O", 0.8345, 0.6848, 0.7543], ["O", 0.1584, 0.8046, 0.6411], ["N", 0.9327, 0.3778, 0.8753], ["O", 0.0179, 0.8799, 0.5762], ["O", 0.37, 0.1051, 0.8699], ["N", 0.4432, 0.5671, 0.6413], ["O", 0.7063, 0.7247, 0.6822], ["Y", 0.9019, 0.0345, 0.6202], ["Ti", 0.5402, 0.8598, 0.7991], ["N", 0.7309, 0.156, 0.7388], ["Y", 0.8217, 0.2784, 0.9264], ["O", 0.5964, 0.1039, 0.5976], ["Ti", 0.3669, 0.4156, 0.9055], ["Y", 0.8647, 0.6082, 0.9075], ["Ti", 0.0695, 0.399, 0.9063], ["O", 0.7435, 0.7583, 0.8853], ["Y", 0.5702, 0.6597, 0.8948], ["Y", 0.1743, 0.4213, 0.7391], ["Y", 0.6758, 0.3025, 0.6026], ["Ti", 0.8864, 0.8427, 0.5391], ["O", 0.23, 0.7194, 0.8359], ["O", 0.9973, 0.8522, 0.826], ["O", 0.459, 0.0186, 0.7888], ["N", 0.9481, 0.1223, 0.7933], ["O", 0.8328, 0.9907, 0.8555], ["O", 0.861, 0.7026, 0.5781], ["Ti", 0.6376, 0.2831, 0.7181], ["O", 0.7459, 0.3981, 0.7167], ["Y", 0.7492, 0.9346, 0.9125]]}, "structure_after_r2scan": {"lattice_angstrom": [[11.361, 0.0, 0.0], [0.0, 11.361, 0.0], [0.0, 0.0, 31.229]], "sites_fractional": [["Ge", 0.0031, 0.0162, 0.4464], ["Ge", 0.2416, 0.2119, 0.4564], ["Ge", 0.9647, 0.4507, 0.4601], ["Ge", 0.2504, 0.7847, 0.4571], ["Ge", 0.4749, 0.9691, 0.4624], ["Ge", 0.7248, 0.2859, 0.4616], ["Ge", 0.5117, 0.5242, 0.451], ["Ge", 0.7238, 0.7099, 0.4503], ["Ge", 0.1171, 0.3573, 0.4138], ["Ge", 0.3817, 0.1125, 0.4107], ["Ge", 0.1194, 0.877, 0.4046], ["Ge", 0.3592, 0.6323, 0.4129], ["Ge", 0.6113, 0.3819, 0.4054], ["Ge", 0.8477, 0.136, 0.4144], ["Ge", 0.6143, 0.8672, 0.4128], ["Ge", 0.8792, 0.6121, 0.4108], ["Ge", 0.9911, 0.2432, 0.3651], ["Ge", 0.2519, 0.9999, 0.3625], ["Ge", 0.9962, 0.7433, 0.3635], ["Ge", 0.2425, 0.495, 0.3672], ["Ge", 0.4955, 0.2444, 0.3634], ["Ge", 0.7422, 0.9951, 0.3665], ["Ge", 0.4932, 0.7462, 0.3645], ["Ge", 0.7515, 0.4974, 0.3629], ["Ge", 0.125, 0.125, 0.3183], ["Ge", 0.375, 0.375, 0.3183], ["Ge", 0.125, 0.625, 0.3183], ["Ge", 0.375, 0.875, 0.3183], ["Ge", 0.625, 0.125, 0.3183], ["Ge", 0.875, 0.375, 0.3183], ["Ge", 0.625, 0.625, 0.3183], ["Ge", 0.875, 0.875, 0.3183], ["Ge", 0.0, 0.0, 0.2728], ["Ge", 0.25, 0.25, 0.2728], ["Ge", 0.0, 0.5, 0.2728], ["Ge", 0.25, 0.75, 0.2728], ["Ge", 0.5, 0.0, 0.2728], ["Ge", 0.75, 0.25, 0.2728], ["Ge", 0.5, 0.5, 0.2728], ["Ge", 0.75, 0.75, 0.2728], ["Ge", 0.125, 0.375, 0.2274], ["Ge", 0.375, 0.125, 0.2274], ["Ge", 0.125, 0.875, 0.2274], ["Ge", 0.375, 0.625, 0.2274], ["Ge", 0.625, 0.375, 0.2274], ["Ge", 0.875, 0.125, 0.2274], ["Ge", 0.625, 0.875, 0.2274], ["Ge", 0.875, 0.625, 0.2274], ["Ge", 0.0, 0.25, 0.1819], ["Ge", 0.25, 0.0, 0.1819], ["Ge", 0.0, 0.75, 0.1819], ["Ge", 0.25, 0.5, 0.1819], ["Ge", 0.5, 0.25, 0.1819], ["Ge", 0.75, 0.0, 0.1819], ["Ge", 0.5, 0.75, 0.1819], ["Ge", 0.75, 0.5, 0.1819], ["Ge", 0.125, 0.125, 0.1364], ["Ge", 0.375, 0.375, 0.1364], ["Ge", 0.125, 0.625, 0.1364], ["Ge", 0.375, 0.875, 0.1364], ["Ge", 0.625, 0.125, 0.1364], ["Ge", 0.875, 0.375, 0.1364], ["Ge", 0.625, 0.625, 0.1364], ["Ge", 0.875, 0.875, 0.1364], ["Ge", 0.0036, 0.9976, 0.0903], ["Ge", 0.2535, 0.254, 0.092], ["Ge", 0.9981, 0.4979, 0.0897], ["Ge", 0.253, 0.7494, 0.0905], ["Ge", 0.5024, 0.0004, 0.0888], ["Ge", 0.7448, 0.2598, 0.0909], ["Ge", 0.497, 0.5034, 0.0908], ["Ge", 0.7512, 0.7564, 0.0879], ["Ge", 0.1271, 0.3703, 0.0448], ["Ge", 0.3826, 0.1373, 0.046], ["Ge", 0.1323, 0.8725, 0.0438], ["Ge", 0.3852, 0.634, 0.0432], ["Ge", 0.6174, 0.3844, 0.0433], ["Ge", 0.8866, 0.143, 0.0499], ["Ge", 0.6303, 0.8863, 0.0375], ["Ge", 0.8745, 0.6245, 0.0434], ["Ge", 0.0368, 0.2144, 0.9983], ["Ge", 0.2487, 0.0212, 0.0034], ["Ge", 0.0108, 0.7408, 0.9976], ["Ge", 0.2308, 0.5271, 0.0041], ["Ge", 0.507, 0.2526, 0.9936], ["Ge", 0.7436, 0.063, 0.002], ["Ge", 0.535, 0.7287, 0.9924], ["Ge", 0.7273, 0.5216, 0.998], ["Y", 0.0518, 0.0292, 0.737], ["N", 0.423, 0.0764, 0.6672], ["O", 0.8091, 0.4497, 0.9566], ["O", 0.6023, 0.6497, 0.5748], ["Y", 0.1813, 0.5814, 0.5383], ["Y", 0.9425, 0.2863, 0.5463], ["O", 0.4555, 0.8056, 0.8507], ["N", 0.1899, 0.8655, 0.9191], ["Ti", 0.1412, 0.7266, 0.699], ["O", 0.2265, 0.1938, 0.6375], ["Ti", 0.0554, 0.2357, 0.6563], ["O", 0.0376, 0.0551, 0.893], ["Ti", 0.0564, 0.9322, 0.9366], ["O", 0.1115, 0.8245, 0.7479], ["O", 0.8341, 0.4257, 0.5882], ["O", 0.565, 0.9309, 0.7052], ["O", 0.4741, 0.7804, 0.9424], ["O", 0.6776, 0.9336, 0.7841], ["O", 0.0679, 0.131, 0.5603], ["N", 0.8373, 0.3771, 0.4886], ["Ti", 0.0021, 0.7416, 0.6218], ["Y", 0.2055, 0.1493, 0.9124], ["Ti", 0.3945, 0.2271, 0.6463], ["Ti", 0.636, 0.3891, 0.8462], ["Y", 0.2262, 0.2525, 0.569], ["O", 0.2876, 0.2424, 0.7898], ["O", 0.2742, 0.4826, 0.9518], ["N", 0.3462, 0.8887, 0.4847], ["O", 0.9011, 0.2203, 0.6442], ["O", 0.6138, 0.2388, 0.5033], ["O", 0.8747, 0.8429, 0.6435], ["O", 0.507, 0.3047, 0.7538], ["O", 0.6465, 0.1775, 0.9811], ["N", 0.6617, 0.2312, 0.8709], ["O", 0.3304, 0.8505, 0.686], ["Y", 0.2352, 0.9835, 0.6445], ["O", 0.3052, 0.4696, 0.783], ["O", 0.3264, 0.3662, 0.6811], ["Ti", 0.4061, 0.3535, 0.7977], ["O", 0.8095, 0.7308, 0.4986], ["Y", 0.428, 0.8536, 0.5526], ["O", 0.4515, 0.32, 0.8558], ["N", 0.2577, 0.0411, 0.7375], ["N", 0.761, 0.386, 0.8039], ["N", 0.5535, 0.3112, 0.6627], ["O", 0.8766, 0.6061, 0.8397], ["Ti", 0.394, 0.9561, 0.7259], ["N", 0.9476, 0.8002, 0.9478], ["N", 0.0711, 0.3505, 0.599], ["O", 0.004, 0.4172, 0.7783], ["O", 0.7252, 0.0166, 0.6605], ["Y", 0.6759, 0.5474, 0.7627], ["N", 0.3268, 0.2336, 0.5054], ["O", 0.5184, 0.557, 0.722], ["N", 0.5556, 0.9877, 0.5129], ["O", 0.0488, 0.5567, 0.9082], ["O", 0.1273, 0.0986, 0.4716], ["Y", 0.3899, 0.9234, 0.9037], ["O", 0.0536, 0.0509, 0.6626], ["O", 0.4463, 0.4411, 0.4939], ["Y", 0.1413, 0.9647, 0.5306], ["N", 0.1544, 0.9929, 0.8144], ["Ti", 0.6699, 0.0578, 0.546], ["N", 0.2176, 0.5916, 0.7052], ["N", 0.4319, 0.7903, 0.758], ["O", 0.5653, 0.0234, 0.9028], ["Y", 0.7096, 0.7788, 0.6122], ["O", 0.0551, 0.412, 0.6745], ["Y", 0.7429, 0.5609, 0.5375], ["Ti", 0.5077, 0.18, 0.8921], ["Ti", 0.9866, 0.018, 0.837], ["O", 0.4173, 0.2471, 0.588], ["O", 0.3034, 0.455, 0.5732], ["Ti", 0.718, 0.9888, 0.7224], ["O", 0.9611, 0.9388, 0.4946], ["N", 0.3814, 0.5568, 0.8807], ["O", 0.3356, 0.0405, 0.956], ["Ti", 0.4675, 0.3072, 0.5245], ["Y", 0.4891, 0.7302, 0.6885], ["N", 0.9815, 0.6747, 0.6801], ["Y", 0.2288, 0.5039, 0.6396], ["Y", 0.2082, 0.6626, 0.9085], ["N", 0.072, 0.5913, 0.6003], ["O", 0.823, 0.0664, 0.9517], ["O", 0.7936, 0.1745, 0.5621], ["O", 0.1409, 0.6473, 0.9832], ["Y", 0.7987, 0.7811, 0.8163], ["O", 0.6155, 0.7032, 0.8073], ["N", 0.0153, 0.2869, 0.9474], ["O", 0.2113, 0.3359, 0.8875], ["Y", 0.3828, 0.6327, 0.8073], ["Ti", 0.2935, 0.0796, 0.7944], ["Ti", 0.5623, 0.0051, 0.6454], ["O", 0.0601, 0.2276, 0.7187], ["O", 0.5728, 0.4196, 0.565], ["Y", 0.7338, 0.1114, 0.8145], ["Ti", 0.4627, 0.5531, 0.5788], ["Ti", 0.9028, 0.453, 0.8243], ["O", 0.5278, 0.8631, 0.6204], ["N", 0.1125, 0.0788, 0.978], ["Ti", 0.1328, 0.8289, 0.8066], ["N", 0.7693, 0.9292, 0.5629], ["O", 0.368, 0.6688, 0.5544], ["Ti", 0.4686, 0.4521, 0.6813], ["Ti", 0.8486, 0.7546, 0.7015], ["O", 0.5313, 0.48, 0.8088], ["O", 0.0511, 0.4598, 0.5087], ["N", 0.6304, 0.6016, 0.4768], ["O", 0.8646, 0.9147, 0.7256], ["Y", 0.8886, 0.2847, 0.7469], ["N", 0.6396, 0.6277, 0.9673], ["O", 0.2833, 0.9561, 0.578], ["O", 0.6775, 0.4994, 0.8838], ["N", 0.4539, 0.2827, 0.9388], ["O", 0.1601, 0.7472, 0.5025], ["Ti", 0.9788, 0.4647, 0.6207], ["O", 0.8165, 0.6834, 0.7541], ["O", 0.143, 0.8014, 0.6434], ["N", 0.9266, 0.3655, 0.8739], ["O", 0.0116, 0.8761, 0.5752], ["O", 0.3587, 0.1014, 0.87], ["N", 0.4372, 0.5625, 0.6391], ["O", 0.6959, 0.7182, 0.6795], ["Y", 0.8977, 0.0278, 0.6164], ["Ti", 0.5267, 0.8519, 0.7985], ["N", 0.7212, 0.147, 0.7387], ["Y", 0.8157, 0.2715, 0.9258], ["O", 0.5972, 0.1021, 0.5971], ["Ti", 0.357, 0.4119, 0.9043], ["Y", 0.8542, 0.6088, 0.9105], ["Ti", 0.0603, 0.3938, 0.906], ["O", 0.7345, 0.7563, 0.8864], ["Y", 0.5619, 0.659, 0.8917], ["Y", 0.1647, 0.4071, 0.7381], ["Y", 0.6808, 0.2966, 0.6032], ["Ti", 0.8822, 0.8379, 0.5367], ["O", 0.2155, 0.7125, 0.834], ["O", 0.9833, 0.8469, 0.8255], ["O", 0.4426, 0.0095, 0.7865], ["N", 0.9312, 0.1165, 0.7942], ["O", 0.8196, 0.9823, 0.8562], ["O", 0.8585, 0.6988, 0.5761], ["Ti", 0.6275, 0.2738, 0.7176], ["O", 0.7362, 0.3887, 0.7173], ["Y", 0.7341, 0.9311, 0.914]]}, "definitions": "The barrier for holes is the channel's valence edge less the insulator's, and that for electrons is the insulator's conduction edge less the channel's. By our own rule, the glass's valence edge passes over one filled level for every 20 anions, which in oxides usually puts it 0.2 to 0.7 eV under the highest, and with nitrogen can put it further. Its conduction edge passes over up to as many empty levels that are spread over fewer than ten atoms.", "run_times": ["r²SCAN and HSE06 on the channel's crystal in our DFT code (8 atoms): 44 s on 16 vCPUs (Intel Xeon).", "melt, quench and vibrations of the glass with PET-MAD, 6 runs (106 atoms): 1,132 to 1,298 s each on 4 vCPUs (Intel Xeon).", "r²SCAN relaxation of the glass in our DFT code, 6 runs (106 atoms): 189 to 820 s each on 16 vCPUs (AMD EPYC, Intel Xeon).", "levels of the glass in our DFT code, once with HSE06 and twice with dielectric-dependent PBE0, 6 runs (106 atoms): 307 to 588 s each on 16 vCPUs (AMD EPYC, Intel Xeon).", "melt and quench of the insulator on the channel with PET-MAD, 10 runs (233 atoms): 724 to 2,183 s each on 16 vCPUs (AMD EPYC, Intel Xeon).", "r²SCAN relaxation of the stack in our DFT code, 10 runs (233 atoms): 303 to 699 s each on 16 vCPUs (AMD EPYC, Intel Xeon)."]}